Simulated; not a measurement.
{"formula": "LaB5O9", "space_group": "P2_1/c", "property": "large polarons", "method": {"name": "r²SCAN, by Fröhlich's model and Feynman's solution of it, from the band masses, the Born charges and the vibrations at Γ", "program": "dft", "known_error": "In our tests on six simple semiconductors and halides, the electrons' coupling lay within 20% of the value that follows from measurements in five (listed by Devreese, arXiv:cond-mat/0004497) and was half of it in CuCl (whose measured phonon we took from memory), and holes, edges of d or f bands and compounds of Pb, Bi or Po weren't tested."}, "notes": ["Masses are in electron masses, at the polar phonons' energy from each band edge, and α is the Fröhlich coupling. The model leaves out short-range forces, which can trap a carrier whatever its α.", "Here k is in the reciprocal vectors of the cell that is given.", "The remaining notes are on the crystal's structure and ground state.", "The gap in r²SCAN is typically 20 to 30% too narrow, by our tests."], "structure": {"cell": {"a": 6.45, "b": 11.719, "c": 8.182, "beta": 105.12}, "sites": [["La", "4e", 0.2494, 0.1742, 0.3582], ["B", "4e", 0.1457, 0.0351, 0.7447], ["B", "4e", 0.1886, 0.6299, 0.9083], ["B", "4e", 0.2262, 0.7482, 0.1695], ["B", "4e", 0.2889, 0.0539, 0.0446], ["B", "4e", 0.4821, 0.5983, 0.7738], ["O", "4e", 0.0674, 0.5254, 0.8386], ["O", "4e", 0.1115, 0.7222, 0.7823], ["O", "4e", 0.1379, 0.6601, 0.0659], ["O", "4e", 0.2194, 0.5137, 0.4025], ["O", "4e", 0.2402, 0.1663, 0.0466], ["O", "4e", 0.2792, 0.0999, 0.6758], ["O", "4e", 0.4011, 0.0095, 0.1973], ["O", "4e", 0.4127, 0.699, 0.6629], ["O", "4e", 0.4161, 0.6127, 0.9302]], "relaxed_in": "r²SCAN", "starting_structure": "a measured one from the Crystallography Open Database"}, "values": {"electron_frohlich_coupling": null, "electron_polaron_binding_meV": null, "electron_polaron_mass_m_e": null, "hole_frohlich_coupling": null, "hole_polaron_binding_meV": null, "hole_polaron_mass_m_e": null, "mean_longitudinal_polar_phonon_meV": 66}, "ground_state": {"method": "r²SCAN", "program": "dft", "energy_above_hull_meV_per_atom": 0, "magnetic_order": "none"}, "notes_on_the_results": {"notes": ["ε∞ is 2.99 and ε₀ is 8.20, and 1/ε∞ − 1/ε₀, as a mean over directions, is 0.212. The longitudinal polar modes that screen most lie between 21 and 182 meV. One mean stands for them only roughly.", "Electrons, at Γ: their bands are flat in some direction, so they have no mass, and the model doesn't apply.", "Holes, at a point near k = (0.41, 0, 0.29): the conductivity mass is 4.1, and α uses ⟨√m⟩² = 9.0. Summed over the polar modes, α is 10.13, and with a mean phonon of 66 meV the length √(ħ/2mω) is 2.5 Å. The polaron is bound by 906 meV, and its mass is 150. With the band's anisotropy, the coupling is taken to add to the polaron's mass as α = 8.21 would in a round band. By direction and band, the masses run from about 3.8 to 18 or more, so one mass stands for them only roughly. The polaron's binding and mass are unsure, since so strongly coupled a carrier may well trap itself and hop, which a large polaron's model doesn't describe. None of these numbers for the holes counts as a value, since in some directions their band turns back short of the energy at which its mass is fitted, which can make the conductivity mass several times too light, and since in r²SCAN another valley at a point near k = (0.5, 0.39, 0), or a flat stretch of the band, lies within 0.05 eV of their edge, and the model leaves that out."]}, "run_times": {"this_property": ["r²SCAN DFPT Γ-point phonons, permittivity and Born charges with their ground state (60 atoms, 20 k-points, further k-points of its own for the field's response): 4.7 min on 16 vCPUs (Intel Xeon).", "r²SCAN single point with band energies, 4 runs (60 atoms, 20 k-points): from 12 s (bands at 10 k-points) to 90 s (bands at 105 k-points) on 16 vCPUs, summing to 2.8 min.", "Together these used 2.0 vCPU-hours."]}}